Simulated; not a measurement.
{"formula": "Cs2LaPu3O12", "space_group": "C2/m", "property": "relaxed structure and formation energy", "method": {"name": "r²SCAN", "program": "dft", "known_error": "On compounds of Pa to Cm in our tests, with or without rVV10, it missed over 50 measured formation enthalpies by 0.07 to 0.08 eV per atom and 147 volumes by 2.2% on average."}, "notes": ["A learned potential took the relaxation's first steps, and DFT finished it. No distortion of lower symmetry was looked for, except any that an order of spins or orbitals brings, so the crystal may be unstable against one.", "The values with spin–orbit coupling rest on a further run, with no atom moved and the spins started along c. All the others leave it out. With Pa to Cm we haven't tested the coupling's effect on the formation energy against measurement, and it can differ much between functionals and between programs.", "The hull is built from a list of measured and predicted phases of these elements, in the same method. Most of those were relaxed by a learned potential and then loosely by DFT, which in a few left the potential's cell as it was.", "In our tests the cohesive energies of Th to Cm missed by up to 1 eV per atom.", "The density takes Pu's mass number as 244.", "A label such as Pu1 counts that element's sites, in the structure's order.", "The formation energy is relative to bcc Cs, double hcp La, distorted δ-Pu (not its usual form, antiferromagnetic in r²SCAN, unlike the real metal) and O₂ molecules.", "Our list of phases has no other structure of this formula, so none was compared.", "A partly filled 5f shell has several states in r²SCAN, and a calculation can end in one that is up to 0.1 eV per atom above the lowest, with another gap and another ranking of the magnetic orders. An order of the 5f electrons can distort a crystal far more here than it really does: in our tests it strained a cubic one by 3.5%.", "The moments on plutonium are the spins alone, without the orbital moment, which opposes the spin and is usually as large or larger. The real moments on plutonium, and their order, may be quite different, or they may vanish.", "Plutonium has no stable isotope, so this crystal is radioactive.", "Its gap is called direct or indirect in the zone of the magnetic cell, which is twice as large as the crystal's primitive cell and folds its bands. r²SCAN puts the filled 5f levels of plutonium too high and the empty ones too low, so the real gap may be much wider than r²SCAN's, as it was by 1.5 to 2 eV in our tests of three dioxides.", "With spin–orbit coupling a gap in r²SCAN is usually too narrow, so it needn't be nearer the real one than the gap without.", "r²SCAN can choose the wrong magnetic order, or give one to a crystal that really has none."], "caution": "Some of these results are doubtful; see the notes after them.", "structure": {"cell": {"a": 12.5, "b": 7.857, "c": 8.006, "beta": 123.5}, "sites": [["Cs", "4i", 0.3751, 0, 0.6169], ["La", "2a", 0, 0, 0], ["Pu", "2c", 0, 0, 0.5], ["Pu", "4e", 0.25, 0.25, 0], ["O", "4i", 0.0759, 0, 0.3419], ["O", "4i", 0.2225, 0, 0.0864], ["O", "8j", 0.1033, 0.2951, 0.9899], ["O", "8j", 0.1266, 0.1818, 0.6774]], "relaxed_in": "r²SCAN", "before_relaxation": {"source": "a calculated one from the Alexandria database", "space_group": "R-3m", "cell": {"a": 8.061, "c": 18.927}, "sites": [["Cs", "6c", 0, 0, 0.3808], ["La", "3a", 0, 0, 0], ["Pu", "9d", 0.5, 0, 0.5], ["O", "18h", 0.1249, 0.8751, 0.1759], ["O", "18h", 0.1491, 0.8509, 0.9349]]}}, "values": {"formation_energy_eV_per_atom": -2.744, "energy_above_hull_meV_per_atom": 24, "cohesive_energy_eV_per_atom": 5.47, "band_gap_eV": 0.99, "gap_is_direct": true, "least_direct_gap_eV": 0.99, "density_g_per_cm3": 6.73, "volume_Å3_per_atom": 18.21, "magnetic_order": "antiferromagnetic", "kind_of_order_is_decided_in_this_method": false, "net_moment_μB_per_formula_unit": 0.0, "formation_energy_with_spin_orbit_eV_per_atom": -2.827, "band_gap_with_spin_orbit_eV": 0.81, "dimensions_of_bonding": 3, "is_polar": false, "nearest_neighbours_Å": {"Pu–O": 1.83, "La–O": 2.35, "Cs–O": 3.12}, "neighbours": {"Cs": "12 O at 3.12 to 3.83 Å [2 more O at 3.96 Å]", "La": "8 O (2 at 2.35, 2 at 2.47 and 4 at 2.68 Å) [distorted LaO₈ hexagonal bipyramid]", "Pu1": "6 O (2 at 1.96 and 4 at 2.02 Å) [PuO₆ octahedron]", "Pu2": "6 O (2 at 1.83, 2 at 2.17 and 2 at 2.22 Å, the nearest two 180° apart) [PuO₆ octahedron, uneven bonds, angles 82 to 98°]", "O1": "1 Pu at 1.96 Å, 1 La at 2.35 Å and 1 Cs at 3.12 Å", "O2": "2 Pu at 2.17 Å (129° apart), 1 La at 2.47 Å and 1 Cs at 3.57 Å", "O3": "1 Pu at 1.83 Å, 1 La at 2.68 Å and 2 Cs at 3.20 and 3.41 Å", "O4": "2 Pu at 2.02 and 2.22 Å (139° apart) and 3 Cs (1 at 3.43, 1 at 3.68 and 1 at 3.83 Å)"}, "shortest_distances_of_other_pairs_Å": {"La–Pu": 3.69, "Pu–Pu": 3.93}, "lowest_mixture_of_other_formulas": [{"formula": "CsPuO4", "space_group": "P2_1/c", "share_of_atoms": 0.667, "formation_energy_eV_per_atom": -2.418, "structure_is_by_analogy": true}, {"formula": "LaPuO4", "space_group": "R-3m", "share_of_atoms": 0.333, "formation_energy_eV_per_atom": -3.467, "structure_is_by_analogy": true}], "energy_above_that_mixture_meV_per_atom": 24}, "notes_on_the_results": {"notes": ["The crystal's relaxation began in space group R-3m with 18 atoms in the primitive cell, and didn't keep that symmetry.", "Through its 8 O, La shares edges with 4 Pu, and corners with 2 Pu. Through its 6 O, Pu1 shares corners with 2 La and 4 Pu (Pu–O–Pu 139°). Through its 6 O, Pu2 shares edges with 2 La, and corners with 4 Pu (Pu–O–Pu 129 to 139°). That count leaves out Cs.", "The magnetic order is undecided, since the lowest states are too close to rank with confidence.", "Its band edges weren't searched for again with spin–orbit coupling, so its gap with that may be too wide."]}, "run_times": {"relaxation_and_ground_state": ["The learned potential PET-OMat, first guess at the structure, which DFT may not use (18 atoms): 10 s on 4 vCPUs (AMD EPYC).", "r²SCAN single point, 22 runs: from 14 s (18 atoms, 4×4×4 k-mesh, light settings) to 18 min (36 atoms, 64 k-points, spin-polarised) on 4 vCPUs (Intel Xeon), summing to 87 min.", "r²SCAN single point, 29 runs (spin-polarised): from 21 s to 6.2 min (both of those: 36 atoms, 32 k-points, light settings) on 16 vCPUs, summing to 56 min.", "r²SCAN relaxation, 12 runs (spin-polarised): from 50 s (18 atoms, 60 k-points, 2 steps) to 52 min (36 atoms, 36 k-points, 20 steps) on 16 vCPUs, summing to 2.5 h.", "r²SCAN single point with band energies, 2 runs (36 atoms, 64 k-points, spin-polarised): 5.5 min (bands at 77 k-points) and 6.8 min (bands at 34 k-points) on 16 vCPUs (Intel Xeon).", "r²SCAN single point with band energies (36 atoms, 24 k-points, bands at 12 k-points, spin-polarised): 7.2 min on 4 vCPUs (Intel Xeon).", "r²SCAN+SOC single point with band energies (36 atoms, 24 k-points, bands at 12 k-points): 24 min on 16 vCPUs (Intel Xeon).", "Together these used 71 vCPU-hours."]}}